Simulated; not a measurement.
{"formula": "CeAc3O6", "space_group": "R-3", "property": "magnetic ground state among collinear orders", "method": {"name": "r²SCAN+U (U = 1 eV on Ce)", "program": "dft", "known_error": "On oxides and halides of Ce and uranium we have tested it on only two measured magnets, which are too few to give its error."}, "notes": ["The moments are spins alone, and a site's is that within a sphere whose radius is about 0.4 of its atom's shortest bond.", "A label such as Ce1 counts that element's sites, in the structure's order.", "The values with spin–orbit coupling rest on a further run, with no atom moved and the spins started along c. All the others leave it out. A small change in Ce's spin doesn't show that the coupling matters little.", "The electrons with a U may settle in several states, and this is the lowest that a search found in this cell. The moment on Ce is the spin alone, without the orbital moment, which opposes the spin and is usually larger.", "In our tests on UO₂, CeO₂ and CeF₃, the gap in r²SCAN+U was about 1 to 3 eV too narrow (against the measured gaps in Chen and Kaltsoyannis, J. Phys. Chem. C 126, 11426, 2022; Lukens et al., Chemical Science, 2023; and Itoh et al., Journal of Luminescence, 2009)."], "caution": "Some of these results are doubtful; see the notes after them.", "structure": {"cell": {"a": 10.584, "c": 12.31}, "sites": [["Ce", "3a", 0, 0, 0], ["Ce", "3b", 0, 0, 0.5], ["Ac", "18f", 0.0379, 0.2657, 0.2095], ["O", "18f", 0.0271, 0.1843, 0.874], ["O", "18f", 0.0302, 0.2158, 0.4069]], "relaxed_in": "r²SCAN+U (U = 1 eV on Ce)", "starting_structure": "a calculated one from the Alexandria database"}, "values": {"magnetic_order": "ferromagnetic", "kind_of_order_is_decided_in_this_method": false, "net_moment_μB_per_formula_unit": 1.0, "magnetisation_T": 0.059, "site_moments_μB": {"Ce1": 0.93, "Ce2": 0.94}, "with_spin_orbit": {"sizes_of_spin_moments_μB": {"Ce": 0.92}, "net_spin_moment_μB_per_formula_unit": 0.99}, "without_it_on_the_same_k_points": {"sizes_of_spin_moments_μB": {"Ce": 0.93}, "net_spin_moment_μB_per_formula_unit": 1.0}, "list_of_orders": [{"order": "spins opposed in none of the Ce1–Ce2 pairs at 6.15 Å, 2/3 at 6.45 Å and 2/3 of the Ce1–Ce1 pairs at 7.36 Å", "energy_meV_per_magnetic_atom": 0.0}, {"order": "parallel spins", "energy_meV_per_magnetic_atom": 0}, {"order": "spins opposed in half of the Ce1–Ce2 pairs at 6.15 Å, half at 6.45 Å and all of the Ce1–Ce1 pairs at 7.36 Å", "energy_meV_per_magnetic_atom": 0.0}, {"order": "spins opposed in all of the Ce1–Ce2 pairs at 6.15 Å, 1/3 at 6.45 Å and 2/3 of the Ce1–Ce1 pairs at 7.36 Å", "energy_meV_per_magnetic_atom": 0.1}]}, "ground_state": {"method": "r²SCAN+U", "program": "dft", "energy_above_hull_meV_per_atom": 16}, "notes_on_the_results": {"notes": ["By their coarse meshes of k-points, the list's energies can be several meV off.", "The lowest orders that were compared lie within 1 meV per magnetic atom of each other, so in this method the crystal would order only below about 10 K, if at all, unless other pairs of spins couple more strongly.", "The magnetic order is undecided, since the lowest states are too close to rank with confidence. One of them has opposed spins and no net moment, and the values are for another.", "This is the lowest state found from eight collinear starts. The list's distances and energies, per Ce, are from rougher runs with fewer k-points, on the structure relaxed from parallel spins. With the full k-points, and relaxed only where that promised a gain, the best other state lies within 0.1 meV per Ce of it. The list leaves out further states, from +0.1 up."]}}